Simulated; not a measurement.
{"formula": "K3Sc2NpTe6", "space_group": "C2/m", "property": "orbital make-up of the electronic states", "method": {"name": "r²SCAN+rVV10, with Löwdin's projections of the states", "program": "our DFT code", "known_error": "In our tests on 61 crystals, our DFT code and VASP agreed within 0.05 eV on a centre and 1 point on a share nine times in ten, but another choice of orbitals often changes a share by 10 to 60% of itself, and typically moves a centre by 0.1 eV, or by 0.3 for an early metal's d and 0.7 for a metal's p."}, "notes": ["Our DFT code projects the states on free atoms' orbitals, made orthogonal by Löwdin's method, and our own script averages over energy, so counts and shares are approximate.", "A shell's centre is the mean energy of the middle 80% of its filled states, over all its element's atoms, and its marks are the means around their 10% and 90% points. Its count includes its share of the bonds, so a formally empty shell has one too.", "Energies are from the valence-band top, and states are counted down to −12 eV, or −17 for K 3p, Sc 3d, Np 6d, Te 5s and Te 5p. A shell may have gaps between its marks, so its centre is a mean and needn't be a level. Weight in a distant band can pull a mark far out, and the centre too.", "In reality the 5f states of Np are much changed by spin–orbit coupling and by correlation, which are left out, so their figures are only a rough guide.", "The shares of the highest filled and the lowest empty state are means over any states that are degenerate with them. Those within 0.3 eV can differ, since a flatter band nearby can outweigh that state.", "The rest of the states lies in shells that aren't named, such as most elements' outer s, or in no orbital, as between the atoms. Most metals' empty p shells aren't projected on, so their neighbours' counts and shares take in part of that weight.", "The d shells of Sc and Np are wide enough to take in part of the neighbours' states, so their weight in the filled states can be too high.", "These states are calculated without spin–orbit coupling, which would split Te 5p, and could mix or swap the make-up of the band edges.", "The remaining notes are on the crystal's structure and ground state.", "A partly filled 5f shell has several states in r²SCAN, and a calculation can end in one that is up to 0.1 eV per atom above the lowest, with another gap and another ranking of the magnetic orders.", "The ground state's moments on neptunium are the spins alone, without the orbital moments that spin–orbit coupling brings. The real moments on neptunium, and their order, may be quite different, or they may vanish.", "The ground state's band edges weren't searched for again with spin–orbit coupling, so its gap with that may be too wide. The ground state's two gaps alone don't show whether spin–orbit coupling has inverted the bands.", "With moments on an open 5f shell, the gap in r²SCAN+rVV10 was typically one to two thirds of HSE06's in our tests, both without spin–orbit coupling, which may narrow them.", "With spin–orbit coupling a gap in r²SCAN+rVV10 is usually too narrow, unless the bands are inverted, so it needn't be nearer the real one than the gap without.", "r²SCAN+rVV10 can choose the wrong magnetic order, or give one to a crystal that really has none."], "caution": "The crystal's structure or ground state is in some doubt; see the notes after the results.", "structure": {"cell": {"a": 7.586, "b": 13.162, "c": 8.472, "beta": 107.51}, "sites": [["K", "2a", 0, 0, 0], ["K", "4g", 0, 0.3391, 0], ["Sc", "4h", 0, 0.1677, 0.5], ["Np", "2d", 0, 0.5, 0.5], ["Te", "4i", 0.2172, 0, 0.7041], ["Te", "8j", 0.2442, 0.3245, 0.7062]], "relaxed_in": "r²SCAN+rVV10", "starting_structure": "a calculated one from the Alexandria database"}, "values": {"filled_shells": {"K 3p": {"electrons_per_atom": 6.0, "centre_eV": -14.36, "lower_mark_eV": -14.4, "upper_mark_eV": -14.3}, "Sc 3d": {"electrons_per_atom": 1.6, "centre_eV": -2.29, "lower_mark_eV": null, "upper_mark_eV": -1.4}, "Np 6d": {"electrons_per_atom": 2.0, "centre_eV": null, "lower_mark_eV": null, "upper_mark_eV": -1.6}, "Np 5f": {"electrons_per_atom": 4.2, "centre_eV": -0.51, "lower_mark_eV": -1.5, "upper_mark_eV": -0.2}, "Te 5s": {"electrons_per_atom": 1.7, "centre_eV": -10.65, "lower_mark_eV": -11.1, "upper_mark_eV": -10.1}, "Te 5p": {"electrons_per_atom": 4.8, "centre_eV": -2.25, "lower_mark_eV": -3.5, "upper_mark_eV": -1.2}}, "shares_within_0.3_eV_of_the_valence_band_top_percent": {"Np 5f": 69, "Te 5p": 24, "Sc 3d": 4, "the rest": 2}, "shares_within_0.3_eV_of_the_conduction_band_bottom_percent": {"Sc 3d": 64, "Np 6d": 16, "Te 5p": 6, "Np 5f": 3, "the rest": 11}, "shares_of_the_highest_filled_state_percent": {"Np 5f": 52, "Te 5p": 45, "Sc 3d": 2, "the rest": 1}, "shares_of_the_lowest_empty_state_percent": {"Sc 3d": 61, "Np 6d": 21, "Te 5p": 5, "the rest": 13}}, "ground_state": {"method": "r²SCAN+rVV10", "program": "our DFT code", "energy_above_hull_meV_per_atom": 0, "magnetic_order": "antiferromagnetic"}, "notes_on_the_results": {"notes": ["Part of Np 6d lies far down, among the s bands, which pull its lower mark down to −10.7 eV, and can pull its centre too, which comes out at −3.46 eV, so neither is given as a value.", "Part of Sc 3d lies far down, among the s bands, which pull its lower mark down to −6.4 eV, so that isn't given as a value.", "The highest energy at which K 3p holds most of the states is −14.31 eV, and the next band begins 2.75 eV above that.", "The remaining notes are on the crystal's structure and ground state.", "In its magnetic order, a distortion strains the crystal by up to 0.2%, which is averaged out in the structure that is given."]}, "run_times": {"this_property": ["Our DFT code, r²SCAN+rVV10 single point with density of states (24 atoms, 48 k-points, 280-point k-mesh for the density of states, spin-polarised): 12 min on 16 vCPUs (Intel Xeon)."]}}